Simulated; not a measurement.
{"formula": "Ba2Nb5O9", "space_group": "P4/mmm", "property": "optical response and colour of a metal", "method": {"name": "r²SCAN", "program": "dft", "known_error": "In our tests on 21 metals, its reflectance near 633 nm missed the measured one by 4 percentage points in the median, but by 19 to 28 in copper, TiN and AuAl₂, and in an earlier test by 38 in VN."}, "notes": ["The spectrum is that of independent particles, without local fields or spin–orbit coupling. The free electrons' damping isn't calculated, but taken as 0.1 eV. The transitions between bands are smeared by 0.1 eV, and their lifetimes, which would smooth peaks and dips, are left out.", "A reflectance is a flat surface's at normal incidence, and the colour is that of its mirror reflection in daylight. They and ε are means over polarisations. The film is free-standing and has that mean ε, and the sunlight is AM1.5G. The sphere is far smaller than the wavelength, and a value for a range is a mean over photon energy. The dip is the lowest clear local minimum from 390 to 750 nm, and its place is only rough.", "Correlation, which makes the electrons of a narrow d band heavier, is left out, so the real plasma energies are probably lower.", "The lowest plasmon is taken as the first energy at which ε₁ rises through zero with an ε₂ under 2, or under 5 if that zero is sharp. The strongest peak of energy loss can lie far higher. Over 8 eV ε₁ often grazes zero, so the plasmon can be many eV wide, and another zero could have counted. Its energy hasn't been tested against measurement."], "values": {"unscreened_plasma_energy_of_free_electrons_eV": 3.08, "least_unscreened_plasma_energy_over_polarisations_eV": 1.25, "polarisation_of_plasmon_and_onset": "across c", "lowest_plasmon_eV": 13.37, "interband_onset_eV": 0.57, "reflectance_percent": {"450 nm": 22, "550 nm": 32, "633 nm": 34, "650 nm": 33}, "permittivity_at_633_nm": {"ε1": 3.5, "ε2": 8.2}, "dip_in_reflectance": {"wavelength_nm": 450, "reflectance_percent": 22}, "interband_ε2": {"0.5 eV": 1.9, "0.75 eV": 9.2, "1 eV": 13, "1.25 eV": 11, "1.5 eV": 12, "2 eV": 8.1, "3 eV": 7.0, "5 eV": 5.3}, "colour_CIELAB": {"L*": 64, "a*": -1, "b*": 14, "C*": 14}, "sunlight_absorbed_by_an_opaque_piece_percent": 62, "daylight_through_a_10_nm_film_percent": 51, "width_of_hyperbolic_range_eV": 0.45, "absorption_of_a_small_sphere_in_water_um2_per_um3": {"400 to 700 nm": 20, "700 to 1350 nm": 9.6}, "mean_interband_ε2_from_800_to_2500_nm": 10}, "structure": {"cell": {"a": 4.179, "c": 12.246}, "sites": [["Ba", "2g", 0, 0, 0.1682], ["Nb", "1c", 0.5, 0.5, 0], ["Nb", "2e", 0, 0.5, 0.5], ["Nb", "2h", 0.5, 0.5, 0.337], ["O", "1b", 0, 0, 0.5], ["O", "2f", 0, 0.5, 0], ["O", "2h", 0.5, 0.5, 0.1607], ["O", "4i", 0, 0.5, 0.3273]], "relaxed_in": "r²SCAN", "starting_structure": "a measured one from the Crystallography Open Database"}, "ground_state": {"method": "r²SCAN", "program": "dft", "energy_above_hull_meV_per_atom": 0, "magnetic_order": "none"}, "notes_on_the_results": {"notes": ["The free electrons' plasma energy is 3.08 eV (3.7 across c and 1.2 along c). The plasmon is given for light polarised across c, where the crystal conducts best. That polarisation's ε₁ first rises through zero at 0.91 eV, but with an ε₂ of 5.2 that is too damped to count as a plasmon. The lowest zero that is sharp, or has little loss, is the plasmon at 13.37 eV. By axis, the lowest plasmons are: none under 8 eV (a zero at 0.91 eV is too damped) across c and 6.79 eV (a zero at 0.23 eV is too damped) along c.", "Up to 8 eV, the mean ε₂ of the transitions between bands has local peaks of 13 at 1.0 eV, 7.1 at 3.0 eV and 6.9 at 5.3 eV. For light polarised across c, the ε₂ of the transitions between bands first reaches 1 at 0.57 eV. A clear window, in which it stays under 1 just above the plasmon, is looked for only where the plasmon lies under 5 eV.", "At 633 nm, by axis, ε is 1.9 + 9.7i across c and 6.5 + 5.2i along c. Depending on the polarisation, it reflects 38% across c and 26% along c, a contrast of 12 points.", "Between 0.5 and 5 eV, a small sphere of it in water absorbs with its most prominent peak at 3.52 eV, where its cross-section for each volume is 34 μm² per μm³ and ε is 0.66 + 4.1i for the polarisation that absorbs most. The sphere's plasmon needs ε₁ near −3.5 and a small ε₂.", "From 0.3 eV, the lowest energy that is looked at, to 0.75 eV the crystal is hyperbolic: ε₁ is negative for one polarisation and positive for another, and in both larger in size than ε₂. The loss matters least at 0.48 eV, where ε is −42 + 12i across c and 24 + 5.0i along c. Its upper end is set by the positive ε₁, where ε is 24 + 24i along c."]}, "run_times": {"this_property": ["r²SCAN single point with independent-particle optics (16 atoms, 288 k-points, 102 empty bands): 15 min on 4 vCPUs (AMD EPYC)."]}}